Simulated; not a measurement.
{"material": "amorphous In₄₃Ga₃₉Sn₁₈ oxide", "family": "amorphous oxide semiconductors", "design": {"base": "In", "second": "Sn", "second_percent": 18, "third": "Ga", "third_percent": 39, "fourth": null, "fourth_percent": 0}, "nominal_atomic_percent": {"Ga": 15.06, "In": 16.6, "O": 61.39, "Sn": 6.95}, "method": "One cell of this glass, which learned potentials quenched from the melt and DFT then relaxed. One cell's values scatter about the glass's. Springs kept the hot anions from pairing. So fast a quench leaves more disorder than a real glass has, and the composition may really crystallise or unmix. VASP then calculated the cells in r²SCAN+rVV10 at one k-point, without spin. A cell counts as relaxed if no force is over 0.15 eV/Å. A learned potential proposes how the ions follow a strain or a field, and directions in which it slides are pinned. That can leave one cell's modulus a fifth too high. The moduli are Voigt's averages, an upper bound. Neighbours are counted within 1.32 times the cation's usual distance to its three nearest anions, and their means are over the cations. The mean bond length averages each kind of bond's median. The formation energy is from the elements' crystals and molecules, whose runs had their own cutoff and k-meshes, with no correction. The electrons' responses are plain r²SCAN's. The spectrum is of independent electrons on a finer mesh, with the empty bands raised by HSE06's shift. Tauc's line is fitted where α is 30,000 to 200,000 per cm, and no gap is given where it ends well below the cells' lowest transitions. The index is at 633 nm, from ε∞ in a finite field, with that spectrum's dispersion.", "check_against_measurements": {"summary": "Against measurements on dense films and bulk glasses of oxides and oxynitrides, this method's mean error, and its root-mean-square error in a change, were: density 1% low and 5% (45 cases); Young's modulus 18% low and 21% (29 cases); index 1% high and 3% (34 cases); dielectric constant κ 3% low and 37% (76 cases); Tauc gap 13% low and 23% (31 cases, and 1 with no value). Over amorphous materials of all sorts, they were 1% high and 2% for 50 bond lengths, and 1% high and 13% for 53 coordination numbers. No formation energy or thermal conductivity was compared.", "properties": {"density": {"bar": "met", "least_change_taken_as_resolved": "12%"}, "Young's modulus": {"bar": "missed, with an error in a change of 21% (23% among films), against a bar of 11% and 64% for predicting no change", "least_change_taken_as_resolved": "26%"}, "refractive index": {"bar": "missed, with an error in a change of 4.1% among films, against a bar of 3.5% and 19% for predicting no change", "least_change_taken_as_resolved": "7%"}, "dielectric constant κ": {"bar": "missed, with an error in a change of 37% (45% among films), against a bar of 15% and 90% for predicting no change", "least_change_taken_as_resolved": "57%"}, "mean bond length": {"bar": "missed, with an error in a change of 2.7% among films, against a bar of 2% and 22% for predicting no change", "least_change_taken_as_resolved": "4%"}, "mean coordination number": {"bar": "missed, with an error in a change of 13% (15% among films), against a bar of 10% and 69% for predicting no change", "least_change_taken_as_resolved": "17%"}}}, "atoms_in_the_cell": {"Ga": 15, "In": 17, "O": 62, "Sn": 7}, "density_g_per_cm3": 6.288, "youngs_modulus_gpa": 117.464, "mean_coordination": 5.231, "mean_bond_length_angstrom": 2.054, "formation_energy_ev_per_atom": -1.85, "bulk_modulus_gpa": 116.137, "shear_modulus_gpa": 44.112, "failures": [], "structure_from_the_learned_potential": {"cubic_cell_side_angstrom": 10.847, "positions_angstrom": {"Ga": [[4.451, 4.193, 7.322], [10.53, 6.61, 3.721], [2.93, 1.669, 6.155], [4.972, 7.612, 7.493], [2.863, 2.957, 1.405], [6.381, 5.361, 1.893], [5.71, 9.866, 10.308], [4.418, 9.76, 5.164], [2.982, 10.173, 8.07], [4.444, 7.166, 0.017], [9.087, 10.661, 1.938], [3.267, 8.595, 2.698], [1.147, 8.722, 5.698], [10.712, 3.683, 1.182], [7.161, 0.672, 4.543]], "In": [[9.754, 4.73, 9.417], [8.584, 8.673, 5.749], [8.489, 1.376, 9.818], [1.436, 10.693, 0.445], [10.425, 0.592, 6.266], [9.194, 7.246, 0.783], [6.656, 6.159, 5.144], [0.259, 9.124, 8.923], [6.389, 4.651, 9.537], [0.826, 2.037, 9.095], [7.966, 7.592, 8.498], [1.204, 3.572, 4.213], [10.001, 5.809, 6.261], [4.912, 3.435, 3.994], [4.3, 1.682, 9.662], [1.489, 0.329, 3.553], [2.908, 6.23, 5.16]], "O": [[7.047, 1.73, 7.858], [3.895, 9.118, 6.843], [4.646, 3.193, 1.702], [4.404, 2.803, 6.044], [2.803, 4.837, 6.885], [9.761, 3.835, 5.78], [7.809, 10.342, 3.299], [10.317, 3.367, 2.923], [9.417, 8.86, 7.815], [5.522, 5.673, 7.862], [3.094, 4.454, 4.066], [7.021, 3.995, 5.359], [4.85, 10.732, 8.704], [2.666, 1.268, 7.99], [0.166, 10.159, 4.763], [5.817, 0.034, 5.683], [5.013, 8.065, 9.352], [2.378, 8.169, 4.313], [2.556, 10.129, 2.069], [5.505, 8.68, 0.903], [3.127, 7.256, 1.42], [5.269, 0.654, 0.387], [8.137, 6.653, 6.593], [6.605, 8.623, 7.281], [2.067, 2.179, 2.852], [8.535, 1.905, 4.85], [10.742, 0.227, 9.83], [2.282, 9.604, 9.673], [1.852, 7.299, 6.835], [10.391, 7.736, 5.226], [10.308, 5.395, 0.506], [4.792, 6.92, 5.757], [2.624, 6.349, 9.918], [10.587, 6.264, 8.198], [0.196, 7.268, 2.172], [5.424, 5.616, 0.328], [8.17, 1.129, 1.07], [7.464, 6.828, 1.92], [6.897, 2.831, 10.438], [7.377, 10.286, 9.447], [0.796, 5.55, 4.762], [7.233, 8.019, 4.368], [6.064, 1.733, 3.416], [10.076, 2.821, 10.526], [7.451, 3.811, 2.178], [3.118, 0.224, 4.999], [10.841, 0.2, 1.971], [1.178, 1.984, 5.578], [2.404, 1.804, 10.776], [5.567, 5.4, 3.511], [0.145, 7.857, 10.56], [8.109, 6.267, 9.994], [4.548, 3.551, 9.024], [8.414, 9.11, 1.202], [8.927, 5.737, 4.007], [0.911, 4.068, 8.864], [1.163, 9.978, 7.16], [9.785, 1.811, 7.847], [8.137, 4.224, 8.269], [4.885, 9.048, 3.504], [1.653, 4.384, 1.222], [8.325, 10.668, 6.174]], "Sn": [[1.726, 5.81, 8.221], [8.583, 3.758, 3.906], [6.66, 10.644, 7.529], [8.24, 2.917, 6.774], [6.785, 8.669, 2.527], [6.397, 2.077, 1.41], [1.361, 6.451, 0.679]]}}, "structure_relaxed_by_dft": {"cubic_cell_side_angstrom": 10.838, "positions_angstrom": {"Ga": [[4.448, 4.192, 7.313], [10.519, 6.604, 3.708], [2.932, 1.659, 6.15], [4.967, 7.605, 7.485], [2.868, 2.964, 1.408], [6.374, 5.349, 1.88], [5.699, 9.848, 10.291], [4.407, 9.717, 5.158], [2.983, 10.167, 8.07], [4.428, 7.158, 0.01], [9.085, 10.653, 1.944], [3.272, 8.588, 2.687], [1.145, 8.721, 5.695], [10.702, 3.664, 1.19], [7.141, 0.668, 4.543]], "In": [[9.739, 4.724, 9.418], [8.585, 8.679, 5.729], [8.489, 1.37, 9.817], [1.433, 10.692, 0.446], [10.414, 0.589, 6.273], [9.189, 7.236, 0.775], [6.649, 6.157, 5.14], [0.264, 9.113, 8.914], [6.393, 4.649, 9.523], [0.826, 2.038, 9.089], [7.978, 7.58, 8.477], [1.202, 3.563, 4.222], [9.995, 5.806, 6.255], [4.915, 3.433, 3.993], [4.287, 1.686, 9.653], [1.485, 0.324, 3.553], [2.905, 6.22, 5.149]], "O": [[7.017, 1.743, 7.838], [3.882, 9.1, 6.844], [4.657, 3.204, 1.69], [4.413, 2.792, 6.039], [2.79, 4.826, 6.877], [9.757, 3.83, 5.778], [7.8, 10.326, 3.301], [10.309, 3.358, 2.936], [9.423, 8.854, 7.794], [5.516, 5.685, 7.852], [3.096, 4.437, 4.064], [7.01, 3.988, 5.356], [4.847, 10.733, 8.687], [2.661, 1.28, 7.994], [0.138, 10.152, 4.754], [5.795, 0.029, 5.684], [4.995, 8.079, 9.346], [2.391, 8.179, 4.318], [2.558, 10.123, 2.062], [5.488, 8.669, 0.912], [3.119, 7.232, 1.429], [5.265, 0.654, 0.384], [8.132, 6.647, 6.581], [6.6, 8.619, 7.279], [2.065, 2.175, 2.852], [8.528, 1.9, 4.839], [10.728, 0.224, 9.823], [2.288, 9.591, 9.679], [1.846, 7.294, 6.838], [10.384, 7.727, 5.221], [10.284, 5.382, 0.525], [4.779, 6.922, 5.736], [2.627, 6.345, 9.913], [10.57, 6.259, 8.196], [0.214, 7.284, 2.169], [5.419, 5.611, 0.31], [8.159, 1.124, 1.073], [7.462, 6.819, 1.908], [6.912, 2.834, 10.426], [7.376, 10.287, 9.439], [0.804, 5.544, 4.752], [7.234, 8.008, 4.358], [6.055, 1.731, 3.407], [10.064, 2.812, 10.516], [7.456, 3.801, 2.168], [3.108, 0.207, 4.994], [0.0, 0.224, 1.974], [1.169, 1.977, 5.587], [2.395, 1.811, 10.768], [5.559, 5.399, 3.505], [0.153, 7.829, 10.536], [8.099, 6.259, 9.981], [4.55, 3.557, 9.021], [8.417, 9.101, 1.195], [8.914, 5.726, 4.001], [0.924, 4.073, 8.886], [1.162, 9.985, 7.157], [9.769, 1.819, 7.848], [8.128, 4.231, 8.253], [4.895, 9.033, 3.49], [1.651, 4.394, 1.239], [8.313, 10.67, 6.18]], "Sn": [[1.723, 5.807, 8.218], [8.57, 3.75, 3.9], [6.651, 10.642, 7.525], [8.229, 2.915, 6.768], [6.786, 8.655, 2.521], [6.391, 2.071, 1.402], [1.359, 6.436, 0.684]]}}, "run_times": ["melt and quench on the learned potential PET-MAD-S 1.6 (with VASP's single points, to correct its pressure), 6 runs (101 atoms): 2,988 to 5,856 s each on 16 vCPUs (AMD EPYC).", "r²SCAN+rVV10 relaxation in VASP, 6 runs (101 atoms): 1,565 to 6,473 s each on 16 vCPUs (AMD EPYC, Intel Xeon).", "r²SCAN response to a field in VASP, 4 runs (101 atoms): 2,715 to 3,322 s each on 16 vCPUs (AMD EPYC).", "r²SCAN+rVV10 force constants in VASP, 4 runs (101 atoms): 1,882 to 2,791 s each on 16 vCPUs (AMD EPYC, Intel Xeon).", "r²SCAN+rVV10 elastic constants in VASP, 6 runs (101 atoms): 2,251 to 3,724 s each on 16 vCPUs (AMD EPYC, Intel Xeon).", "HSE06 levels in VASP, 4 runs (101 atoms): 351 to 552 s each on 16 vCPUs (AMD EPYC, Intel Xeon).", "r²SCAN optical spectrum in VASP, 4 runs (101 atoms): 1,583 to 2,916 s each on 16 vCPUs (AMD EPYC)."]}